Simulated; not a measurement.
{"formula": "Sr2ScIr4Sn3", "space_group": "P-4m2", "property": "Bader charges", "method": {"name": "r²SCAN, with Bader's analysis of the density", "program": "our DFT code", "known_error": "In our tests on over 100 crystals, our DFT code's and VASP's mean charges of an element differed by 0.01 e in the median, and by about 0.3 e at most, in perchlorates, where our DFT code's match a calculation with all the electrons."}, "notes": ["Sites are numbered by element in the order of the structure's list, and are given only where an element's atoms differ by 0.05 e or more.", "A Bader charge is not an oxidation state: in a salt it's usually smaller, and in an alloy it also counts how the atoms share the space.", "Our own script averages the atoms' charges, and gives any maximum of the density on a bond between two like atoms of a non-metal or metalloid to those atoms.", "Electrons between the atoms, as in an electride, count as an atom's unless the density has a maximum there.", "The values leave out spin–orbit coupling."], "values": {"mean_charges_e": {"Sr": 1.41, "Sc": 1.55, "Ir": -1.38, "Sn": 0.38}, "charges_of_unlike_sites_e": {"Ir1": -0.98, "Ir2": -1.0, "Ir3": -1.77, "Sn1": 0.29, "Sn2": 0.42}, "mean_basin_volumes_Å3": {"Sr": 18.5, "Sc": 11.5, "Ir": 27.5, "Sn": 20.8}}, "structure": {"cell": {"a": 4.402, "c": 11.396}, "sites": [["Sr", "2g", 0, 0.5, 0.2596], ["Sc", "1a", 0, 0, 0], ["Ir", "1c", 0.5, 0.5, 0.5], ["Ir", "1d", 0, 0, 0.5], ["Ir", "2g", 0, 0.5, 0.8629], ["Sn", "1b", 0.5, 0.5, 0], ["Sn", "2g", 0, 0.5, 0.6266]], "relaxed_in": "r²SCAN", "starting_structure": "a calculated one from the Alexandria database"}, "ground_state": {"method": "r²SCAN", "program": "our DFT code", "energy_above_hull_meV_per_atom": 51, "magnetic_order": "none"}, "run_times": {"this_property": ["Our DFT code, r²SCAN single point with Bader charges (10 atoms, 384 k-points): 44 s on 4 vCPUs (AMD EPYC)."]}}